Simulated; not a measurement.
{"formula": "LaYCo4", "space_group": "Pmmm", "property": "magnetic ground state among collinear orders", "method": {"name": "r²SCAN", "program": "dft", "known_error": "On metals of V to Ni other than oxides and halides in our tests, it told rightly whether a magnet has a net moment or is an antiferromagnet in 82 of 96, made strong magnets' net moments 14% too large on average, and gave moments to 13 of 22 that have no magnetic order. Its competing phases and elements may have used any of our builds. Put on one zero, their energies agreed within 0.13 meV per atom in nine of ten, but about one magnetic run in fifty ended in another state."}, "notes": ["The moments are spins alone, and a site's is that within a sphere whose radius is about 0.4 of its atom's shortest bond.", "A label such as Co1 counts that element's sites, in the structure's order.", "r²SCAN puts the magnetic metals Cr, Fe and Co too low in energy beside many of their compounds, so one that has been made can seem unstable, most of all where that element is among its competing phases.", "Plain r²SCAN's moments in the antiferromagnetic metals that we tested were about right where the measured ones are large, but 1 to 2 μB too high where those are about 2 μB or less. Plain r²SCAN also gives moments, small or large, to many metals that have no magnetic order."], "caution": "Some of these results are doubtful; see the notes after them.", "values": {"magnetic_order": "antiferromagnetic", "kind_of_order_is_decided_in_this_method": true, "net_moment_μB_per_formula_unit": 0.0, "site_moments_μB": {"Co1": [1.69, -1.69], "Co2": [1.67, -1.67]}, "list_of_orders": [{"order": "the ground state's order (spins opposed in none of the Co1–Co1 pairs at 2.21 Å, none of the Co2–Co2 pairs at 2.30 Å and all of the Co1–Co1 pairs at 4.25 Å)", "energy_meV_per_magnetic_atom": -46}, {"order": "parallel spins", "energy_meV_per_magnetic_atom": 0}, {"order": "spins opposed in none of the Co1–Co1 pairs at 2.21 Å, all of the Co2–Co2 pairs at 2.30 Å and all of the Co1–Co1 pairs at 4.25 Å", "energy_meV_per_magnetic_atom": 71}, {"order": "spins opposed in all of the Co1–Co1 pairs at 2.21 Å, none of the Co2–Co2 pairs at 2.30 Å and all of the Co1–Co1 pairs at 4.25 Å", "energy_meV_per_magnetic_atom": 73}]}, "structure": {"cell": {"a": 3.923, "b": 4.185, "c": 6.823}, "sites": [["La", "1a", 0, 0, 0], ["Y", "1d", 0.5, 0, 0.5], ["Co", "2r", 0, 0.5, 0.3361], ["Co", "2t", 0.5, 0.5, 0.1696]], "relaxed_in": "r²SCAN", "starting_structure": "a calculated one from the Alexandria database"}, "ground_state": {"method": "r²SCAN", "program": "dft", "energy_above_hull_meV_per_atom": 71}, "notes_on_the_results": {"notes": ["By their coarse meshes of k-points, the list's energies can be several meV off.", "Spins are parallel out to 3.97 Å, and opposed in all of the Co1–Co1 pairs at 4.19 Å and in all of the Co2–Co2 pairs at 4.19 Å. The spins form alternating (010) layers, 4.2 Å apart.", "This is the lowest state found from 35 collinear starts. The list's distances and energies, per Co, are from rougher runs with fewer k-points, on the structure relaxed from parallel spins. With the two compared states relaxed and with the full k-points, this state lies 52 meV per Co below parallel spins. The list leaves out further states, from +78 up."]}}